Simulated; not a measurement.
{"formula": "Sc2Hf", "space_group": "Cm", "property": "relaxed structure and formation energy", "method": {"name": "r²SCAN", "program": "dft", "known_error": "On alloys and other crystals with few anions or none in our tests, it missed measured formation enthalpies by 0.05 eV per atom and volumes by 1.5% on average. Its competing phases and elements may have used any of our builds. Put on one zero, their energies agreed within 0.13 meV per atom in nine of ten, but about one magnetic run in fifty ended in another state."}, "notes": ["A learned potential took the relaxation's first steps, and DFT finished it. No distortion of lower symmetry was looked for, except any that an order of spins or orbitals brings, so the crystal may be unstable against one.", "The values with spin–orbit coupling rest on a further run, with no atom moved and the spins started along c. All the others leave it out.", "The hull is built from a list of measured and predicted phases of these elements, in the same method. Most of those were relaxed by a learned potential and then loosely by DFT, which in a few left the potential's cell as it was.", "In our tests the cohesive energies of 22 transition metals missed by 0.4 eV per atom on average, and a compound carries its elements' errors in proportion.", "The states at the Fermi level are averaged over about 0.1 eV.", "A label such as Sc1 counts that element's sites, in the structure's order.", "The formation energy is relative to hcp Sc (ferromagnetic in r²SCAN, unlike the real metal; the moments lower that metal by about 40 meV per Sc atom) and hcp Hf."], "caution": "Some of these results are doubtful; see the notes after them.", "values": {"formation_energy_eV_per_atom": 0.04, "energy_above_hull_meV_per_atom": 43, "cohesive_energy_eV_per_atom": 4.77, "band_gap_eV": 0.0, "states_at_fermi_level_per_eV_per_atom": 0.84, "unenhanced_sommerfeld_coefficient_mJ_per_K2_per_mol_of_atoms": 1.97, "density_g_per_cm3": 6.26, "volume_Å3_per_atom": 23.72, "magnetic_order": "antiferromagnetic", "kind_of_order_is_decided_in_this_method": false, "net_moment_μB_per_formula_unit": 0.0, "formation_energy_with_spin_orbit_eV_per_atom": 0.039, "band_gap_with_spin_orbit_eV": 0.0, "states_at_fermi_level_with_spin_orbit_per_eV_per_atom": 0.83, "dimensions_of_bonding": 3, "is_polar": true, "nearest_neighbours_Å": {"Sc–Hf": 2.87, "Sc–Sc": 3.05, "Hf–Hf": 3.15}, "neighbours": {"Sc1": "3 Hf (1 at 2.87 and 2 at 3.21 Å) and 8 Sc at 3.08 to 3.27 Å", "Sc2": "8 Sc at 3.05 to 3.55 Å and 4 Hf (2 at 3.15 and 2 at 3.29 Å) [anticuboctahedron]", "Sc3": "9 Sc at 3.08 to 3.55 Å and 4 Hf (2 at 3.18 and 2 at 3.41 Å)", "Sc4": "3 Hf (1 at 2.97 and 2 at 3.34 Å) and 9 Sc at 3.05 to 3.47 Å [anticuboctahedron]", "Hf1": "5 Hf (3 at 3.15 and 2 at 3.19 Å) and 8 Sc at 3.21 to 3.41 Å", "Hf2": "6 Sc at 2.87 to 3.18 Å and 5 Hf (3 at 3.15 and 2 at 3.19 Å)"}, "lowest_mixture_of_other_formulas": [{"formula": "Sc", "share_of_atoms": 0.6}, {"formula": "ScHf5", "space_group": "P-62m", "share_of_atoms": 0.4, "formation_energy_eV_per_atom": -0.006, "structure_is_from": "the Materials Project"}], "energy_above_that_mixture_meV_per_atom": 43}, "structure": {"cell": {"a": 11.744, "b": 3.19, "c": 8.808, "beta": 120.4}, "sites": [["Sc", "2a", 0, 0, 0], ["Sc", "2a", 0.0154, 0, 0.3699], ["Sc", "2a", 0.2583, 0, 0.99], ["Sc", "2a", 0.7416, 0, 0.3287], ["Hf", "2a", 0.4843, 0, 0.6733], ["Hf", "2a", 0.7527, 0, 0.6735]], "relaxed_in": "r²SCAN", "before_relaxation": {"source": "a calculated one from the Alexandria database", "space_group": "Cm", "cell": {"a": 11.703, "b": 3.196, "c": 8.743, "beta": 120.22}, "sites": [["Sc", "2a", 0, 0, 0], ["Sc", "2a", 0.0202, 0, 0.3692], ["Sc", "2a", 0.2572, 0, 0.991], ["Sc", "2a", 0.7455, 0, 0.3279], ["Hf", "2a", 0.4854, 0, 0.6724], ["Hf", "2a", 0.7533, 0, 0.674]]}}, "notes_on_the_results": {"notes": ["Another structure of this formula, one built by analogy with a form of Sc₂Zr, in space group C2/m, lies 22 meV per atom below the crystal. That structure has a formation energy of 0.018 eV per atom and 23.7 Å³ per atom, and is listed with 6 atoms in its primitive cell. On its own mesh of k-points, that structure's gap is zero in r²SCAN.", "The magnetic order is undecided, since the lowest states are too close to rank with confidence. DFT often gives a metal weak moments that the real one lacks, so this one's may not be real."]}, "run_times": {"relaxation_and_ground_state": ["The learned potential PET-MAD, first guess at the structure, which DFT may not use (6 atoms): 17 s on 4 vCPUs (Intel Xeon).", "r²SCAN single point, 5 runs (6 atoms): from 14 s (240 k-points, light settings) to 51 s (240 k-points, spin-polarised, light settings) on 4 vCPUs, summing to 3.2 min.", "r²SCAN single point, 8 runs (spin-polarised): from 27 s (12 atoms, 144 k-points, light settings) to 2.4 min (24 atoms, 72 k-points, light settings) on 16 vCPUs, summing to 8.2 min.", "r²SCAN relaxation (6 atoms, 288 k-points, spin-polarised, 5 steps): 33 s on 16 vCPUs (AMD EPYC).", "r²SCAN single point with band energies (12 atoms, 480 k-points, bands at 261 k-points, spin-polarised): 2.3 min on 16 vCPUs (AMD EPYC).", "r²SCAN single point with density of states (12 atoms, 90 k-points, 720-point k-mesh for the density of states, spin-polarised): 41 s on 16 vCPUs (AMD EPYC).", "r²SCAN+SOC single point with density of states (12 atoms, 90 k-points, 720-point k-mesh for the density of states): 91 s on 16 vCPUs (AMD EPYC).", "Together these used 3.8 vCPU-hours."]}}